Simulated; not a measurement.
{"material": "amorphous SiO₂/largely crystalline HfO₂ with an oxide layer of 50% La and 50% Pm", "family": "dipole layers between amorphous silica and largely crystalline hafnia", "design": {"dopant": "La", "codopant": "Pm", "share": 50}, "added_cations_1e14_per_cm2": {"La": 3.63, "Pm": 3.63}, "method": "Learned potentials made this structure. NEP89 quenched the two films, and PET-MAD relaxed them, and then, with every mass set to 25 u, melted the middle of the stack at 5000 K, held it at 3200 K for 4.5 ps, cooled it to 1400 K in 9 ps and then to 100 K, and relaxed it. r²SCAN in our DFT code at 500 eV (PAW, Γ point, dipole correction) then relaxed it for up to 12 steps, towards 0.12 eV/Å. Atoms tagged 0 stayed where the potentials put them, and those tagged 2 moved as one body. The undoped stacks' and crystalline oxides' values were calculated beforehand in our DFT code, with the same PAW files. A threshold shift is the vacuum step of a blank, which is the same stack with a layer of HfO₂, less this stack's. The learned potential is poor for open 4f shells, so it melted La in place of Pm, and only the DFT relaxation tells the two apart. There Pm is trivalent, with its 4f electrons held in the core, so their levels are left out of the gap.", "check_against_measurements": "This method missed its check: for six elements, differences between mean shifts were 0.32 V off, where 0.25 was allowed and predicting no change gives 0.44. That supports a large change's direction, and not its size. The other quantities are unchecked. No measured shift was compared for Pm.", "limits": "There is no silicon channel, gate metal or fixed charge, and the layer was put at the interface by hand. The potentials have no explicit long-range electrostatics. PET-MAD's energies favour large dipoles more than r²SCAN's do, so it probably exaggerates differences between layers. The slab's free faces can set its gap. The melt's height is fixed by an assumed volume for each oxide, which the added thickness mostly repeats.", "note": "This is one small glass. Its step scatters from glass to glass by 0.6 to 1.2 V, depending on the layer, so only the mean of many is a prediction. A state's shares are as our DFT code divides it among the atoms, and another division would give other shares.", "caution": "Some of these results are doubtful; see the notes after them.", "zero_of_the_shifts": "The blank only adds HfO₂ to HfO₂, which should shift nothing, yet its vacuum step lies 0.26 ± 0.05 V from that of the stack with no layer, for an unknown cause. So the zero of these shifts is unsure by about that much, and those from the blank were mostly more negative than the measured ones.", "threshold_shift_of_all_cells_V": {"mean": -0.675, "standard_error": 0.064, "cells": 128, "mean_from_the_stack_with_no_layer": -0.411}, "r2SCAN": {"vacuum_step_hafnia_less_silica_eV": -0.426, "slab_gap_eV": 3.258, "highest_filled_state_shares": {"O": 0.94, "Si": 0.0, "Hf": 0.06, "La": 0.0, "Pm": 0.0}, "lowest_empty_state_shares": {"O": 0.33, "Si": 0.02, "Hf": 0.01, "La": 0.62, "Pm": 0.02}, "threshold_shift_V": -1.573, "largest_force_left_eV_per_angstrom": 0.078, "dopants": {"La": {"effective_coordination_number": 4.55, "oxygen_bond_angstrom": 2.375, "share_of_its_oxygens_on_Si": 0.56, "share_of_its_oxygens_on_Hf": 0.38}, "Pm": {"effective_coordination_number": 5.52, "oxygen_bond_angstrom": 2.4, "share_of_its_oxygens_on_Si": 0.28, "share_of_its_oxygens_on_Hf": 0.78}}, "Si_O_Si_bridges": 41, "oxygens_on_one_Si": 14, "O_O_bonds": 0}, "HSE06_on_that_structure": {"vacuum_step_hafnia_less_silica_eV": -0.478, "slab_gap_eV": 4.379}, "structure_from_the_learned_potentials": {"cell_angstrom": [10.5, 10.5, 30.0], "elements": "O O O O Si O O Si O O O Si O O Si O O Si O O O O O O O O O O Si O Si O Si O O Si O Si O O O O Si O Si O O Si O O Si Si Si O O Si O O O O O Si Si O Si Si O Si Si Si O O O O O O O O O O O Hf Hf O Hf Hf O O O O O O O O O O O O O Hf O Hf O Hf O O O Hf O O O O Hf O O O O O Hf O Hf O Hf Hf Hf Hf Hf Hf Hf Hf O O O Hf Hf O O Hf O O O Hf O Hf O O La O O O Pm La O O O Pm O La O O Pm O Pm La", "tags": "10111101010011110011001101001001100010001001010101010111000000010100100111211111222121211122212122222212121112221111221211211111212212222222111211111111111111111111", "positions_angstrom": [[1.074, 2.034, 10.012], [8.316, 8.392, 5.676], [4.406, 6.829, 11.707], [1.427, 0.111, 12.652], [0.016, 2.77, 10.972], [8.355, 4.805, 12.7], [6.318, 6.711, 5.498], [6.981, 6.945, 17.374], [1.421, 1.264, 5.752], [5.44, 2.025, 13.505], [6.534, 1.057, 6.177], [5.37, 5.598, 6.189], [4.926, 9.159, 10.597], [4.315, 5.07, 9.8], [8.545, 8.911, 11.748], [9.531, 1.797, 11.803], [9.181, 1.003, 5.818], [1.27, 0.757, 9.049], [8.01, 10.152, 12.608], [3.787, 0.88, 10.645], [0.269, 9.429, 5.952], [5.67, 9.144, 5.984], [8.078, 7.447, 12.343], [3.308, 7.446, 9.35], [2.613, 5.385, 7.793], [6.627, 5.613, 10.941], [7.86, 4.992, 8.354], [8.038, 2.604, 7.534], [5.049, 5.437, 11.188], [3.978, 0.631, 5.952], [2.709, 4.539, 6.408], [9.125, 6.082, 10.39], [3.79, 8.02, 10.783], [3.137, 3.019, 6.706], [5.168, 0.045, 8.25], [8.206, 8.943, 8.577], [1.114, 9.928, 9.95], [0.126, 0.5, 6.335], [1.202, 4.577, 5.816], [2.591, 0.856, 8.122], [0.892, 3.724, 11.955], [9.595, 8.329, 7.998], [6.825, 8.054, 6.259], [6.372, 0.944, 10.367], [2.78, 1.459, 6.621], [8.347, 6.929, 16.477], [8.992, 4.563, 6.014], [8.059, 5.974, 11.641], [10.44, 6.802, 6.024], [4.588, 4.108, 14.922], [10.389, 5.257, 6.497], [1.149, 9.503, 11.503], [3.793, 6.082, 8.633], [10.213, 8.859, 11.936], [9.41, 3.571, 10.05], [4.476, 3.351, 13.541], [3.939, 5.173, 5.521], [8.042, 10.459, 8.011], [7.034, 8.044, 7.888], [0.086, 0.824, 7.948], [4.993, 6.322, 7.59], [9.786, 8.22, 6.383], [7.77, 4.099, 7.004], [8.175, 8.943, 10.174], [9.235, 4.966, 9.223], [5.017, 0.206, 9.87], [6.305, 4.276, 6.346], [5.329, 0.082, 6.627], [1.452, 3.434, 13.48], [7.97, 1.132, 6.899], [10.423, 5.112, 8.131], [2.506, 8.569, 11.63], [4.56, 7.168, 20.791], [9.805, 3.636, 20.954], [5.733, 7.114, 24.448], [9.778, 7.156, 20.903], [1.672, 3.816, 20.222], [4.603, 0.154, 20.87], [4.786, 1.839, 18.852], [6.198, 10.367, 16.48], [8.496, 1.862, 22.686], [1.776, 8.859, 24.074], [4.362, 0.111, 22.975], [9.567, 2.097, 18.728], [9.61, 3.613, 22.975], [8.392, 3.681, 18.246], [5.774, 5.357, 22.492], [7.061, 3.519, 19.921], [0.345, 2.578, 14.263], [9.466, 4.536, 16.659], [8.175, 7.109, 24.5], [2.923, 0.11, 24.499], [3.247, 5.361, 22.687], [10.17, 8.433, 18.376], [0.482, 7.112, 24.446], [4.143, 5.374, 19.005], [5.733, 3.61, 24.45], [0.525, 8.859, 22.489], [2.924, 3.61, 24.502], [1.775, 5.36, 24.074], [8.174, 0.11, 24.498], [7.028, 8.859, 24.076], [10.148, 0.094, 20.739], [1.776, 1.858, 24.075], [3.119, 7.656, 17.116], [0.524, 5.361, 22.488], [9.43, 5.308, 19.085], [0.4, 8.699, 20.368], [7.032, 6.937, 20.594], [3.246, 1.862, 22.686], [8.498, 8.86, 22.685], [8.495, 5.361, 22.684], [10.044, 6.52, 17.605], [4.894, 4.2, 12.211], [2.047, 9.198, 19.196], [5.701, 7.183, 16.404], [8.174, 3.612, 24.502], [5.774, 1.852, 22.492], [4.744, 8.972, 16.459], [0.523, 1.851, 22.49], [5.939, 5.36, 20.219], [7.14, 8.273, 18.36], [7.026, 1.858, 24.076], [6.147, 8.651, 20.275], [3.516, 0.105, 19.139], [0.45, 5.43, 20.4], [6.072, 1.796, 20.442], [0.329, 2.027, 20.303], [4.361, 3.612, 22.978], [3.324, 3.423, 19.229], [2.924, 7.11, 24.5], [5.774, 8.858, 22.492], [7.061, 0.102, 19.946], [9.612, 0.111, 22.973], [7.026, 5.36, 24.076], [3.246, 8.86, 22.685], [0.483, 3.612, 24.444], [4.362, 7.112, 22.976], [5.734, 0.111, 24.448], [0.482, 0.111, 24.446], [1.785, 7.11, 20.668], [3.165, 7.211, 19.225], [1.426, 5.995, 18.44], [9.612, 7.111, 22.973], [0.601, 6.904, 15.913], [9.926, 10.3, 16.02], [9.898, 0.522, 13.888], [7.277, 2.365, 17.204], [3.434, 0.071, 17.114], [2.139, 1.528, 19.453], [2.91, 5.466, 16.201], [7.274, 2.294, 11.729], [4.646, 3.543, 20.846], [6.832, 5.518, 18.21], [3.907, 9.319, 14.704], [9.714, 5.363, 14.649], [3.257, 3.448, 17.25], [5.171, 2.058, 16.453], [1.587, 4.849, 14.246], [2.95, 2.696, 13.36], [1.333, 9.204, 16.728], [4.649, 8.823, 18.84], [8.208, 10.466, 17.728], [3.807, 0.201, 12.895]]}, "structure_after_r2SCAN": {"cell_angstrom": [10.5, 10.5, 30.0], "elements": "O O O O Si O O Si O O O Si O O Si O O Si O O O O O O O O O O Si O Si O Si O O Si O Si O O O O Si O Si O O Si O O Si Si Si O O Si O O O O O Si Si O Si Si O Si Si Si O O O O O O O O O O O Hf Hf O Hf Hf O O O O O O O O O O O O O Hf O Hf O Hf O O O Hf O O O O Hf O O O O O Hf O Hf O Hf Hf Hf Hf Hf Hf Hf Hf O O O Hf Hf O O Hf O O O Hf O Hf O O La O O O Pm La O O O Pm O La O O Pm O Pm La", "tags": "10111101010011110011001101001001100010001001010101010111000000010100100111211111222121211122212122222212121112221111221211211111212212222222111211111111111111111111", "positions_angstrom": [[1.101, 2.081, 9.947], [8.316, 8.392, 5.676], [4.422, 6.775, 11.699], [1.523, 0.115, 12.662], [0.085, 2.819, 10.942], [8.544, 4.934, 12.75], [6.318, 6.711, 5.498], [7.416, 7.035, 17.161], [1.421, 1.264, 5.752], [5.543, 2.06, 13.527], [6.534, 1.057, 6.177], [5.37, 5.598, 6.189], [4.945, 9.106, 10.581], [4.398, 5.07, 9.756], [8.604, 8.98, 11.747], [9.657, 1.827, 11.8], [9.181, 1.003, 5.818], [1.27, 0.757, 9.049], [8.097, 10.255, 12.577], [3.702, 0.778, 10.576], [0.269, 9.429, 5.952], [5.67, 9.144, 5.984], [8.124, 7.528, 12.331], [3.3, 7.428, 9.361], [2.613, 5.385, 7.793], [6.718, 5.669, 10.968], [7.86, 4.992, 8.354], [8.038, 2.604, 7.534], [5.141, 5.431, 11.143], [3.978, 0.631, 5.952], [2.709, 4.539, 6.408], [9.169, 6.11, 10.367], [3.8, 7.98, 10.801], [3.137, 3.019, 6.706], [5.168, 0.045, 8.25], [8.206, 8.943, 8.577], [1.111, 9.949, 9.968], [0.126, 0.5, 6.335], [1.202, 4.577, 5.816], [2.591, 0.856, 8.122], [1.002, 3.794, 11.862], [9.595, 8.329, 7.998], [6.825, 8.054, 6.259], [6.296, 0.9, 10.439], [2.78, 1.459, 6.621], [8.779, 6.938, 16.246], [8.992, 4.563, 6.014], [8.15, 6.04, 11.663], [10.44, 6.802, 6.024], [4.732, 4.267, 14.775], [10.389, 5.257, 6.497], [1.207, 9.515, 11.518], [3.793, 6.082, 8.633], [10.263, 8.895, 11.946], [9.419, 3.582, 10.056], [4.589, 3.403, 13.468], [3.939, 5.173, 5.521], [8.042, 10.459, 8.011], [7.034, 8.044, 7.888], [0.086, 0.824, 7.948], [4.993, 6.322, 7.59], [9.786, 8.22, 6.383], [7.77, 4.099, 7.004], [8.215, 8.995, 10.172], [9.235, 4.966, 9.223], [4.982, 0.15, 9.863], [6.305, 4.276, 6.346], [5.329, 0.082, 6.627], [1.58, 3.515, 13.383], [7.97, 1.132, 6.899], [10.423, 5.112, 8.131], [2.516, 8.529, 11.632], [5.002, 7.217, 20.573], [10.226, 3.633, 20.747], [6.188, 7.133, 24.249], [10.225, 7.166, 20.703], [2.092, 3.814, 20.058], [5.046, 0.161, 20.652], [5.183, 1.868, 18.643], [6.549, 10.432, 16.306], [8.951, 1.882, 22.487], [2.231, 8.878, 23.876], [4.817, 0.13, 22.776], [9.987, 2.056, 18.525], [10.064, 3.632, 22.776], [8.855, 3.646, 18.073], [6.229, 5.376, 22.293], [7.476, 3.551, 19.695], [0.478, 2.679, 14.18], [9.866, 4.544, 16.495], [8.63, 7.128, 24.302], [3.378, 0.129, 24.3], [3.702, 5.38, 22.488], [10.619, 8.418, 18.212], [0.937, 7.131, 24.248], [4.566, 5.385, 18.824], [6.188, 3.629, 24.251], [0.98, 8.878, 22.291], [3.378, 3.629, 24.304], [2.23, 5.379, 23.876], [8.629, 0.129, 24.3], [7.483, 8.878, 23.877], [10.585, 0.1, 20.561], [2.231, 1.877, 23.876], [3.532, 7.625, 16.896], [0.979, 5.38, 22.289], [9.833, 5.303, 18.916], [0.842, 8.708, 20.181], [7.461, 7.002, 20.391], [3.701, 1.881, 22.487], [8.953, 8.879, 22.487], [8.95, 5.38, 22.486], [10.429, 6.533, 17.457], [5.033, 4.123, 12.079], [2.474, 9.209, 18.992], [6.177, 7.3, 16.16], [8.629, 3.631, 24.303], [6.229, 1.871, 22.294], [5.117, 8.992, 16.25], [0.978, 1.87, 22.292], [6.382, 5.415, 20.005], [7.612, 8.362, 18.139], [7.481, 1.878, 23.878], [6.572, 8.706, 20.064], [3.934, 0.126, 18.922], [0.874, 5.424, 20.21], [6.479, 1.844, 20.241], [0.758, 2.019, 20.12], [4.816, 3.63, 22.78], [3.73, 3.445, 19.052], [3.378, 7.129, 24.301], [6.229, 8.877, 22.293], [7.494, 0.17, 19.708], [10.067, 0.13, 22.774], [7.481, 5.379, 23.878], [3.701, 8.879, 22.486], [0.938, 3.631, 24.245], [4.816, 7.131, 22.777], [6.188, 0.13, 24.249], [0.937, 0.13, 24.248], [2.221, 7.103, 20.441], [3.609, 7.214, 19.016], [1.828, 5.955, 18.221], [10.067, 7.13, 22.774], [0.991, 6.966, 15.776], [10.31, 10.304, 15.982], [10.055, 0.597, 13.932], [7.692, 2.38, 17.005], [3.767, 0.073, 16.902], [2.567, 1.53, 19.299], [3.065, 5.476, 16.066], [7.385, 2.195, 11.724], [5.086, 3.555, 20.65], [7.233, 5.639, 18.024], [4.235, 9.299, 14.506], [9.973, 5.502, 14.558], [3.573, 3.477, 17.094], [5.521, 2.115, 16.275], [1.761, 4.935, 14.122], [3.065, 2.757, 13.278], [1.709, 9.151, 16.654], [5.071, 8.847, 18.602], [8.533, 10.56, 17.56], [3.921, 0.231, 12.85]]}, "notes_on_the_results": {"known_limit": "Where our DFT code holds a lanthanide's 4f shell in the core, it uses pslibrary's PAW files with an added f projector. That projector was set by agreement with VASP, so a repeat in VASP isn't wholly independent. "}, "run_times": ["melt and quench of 2 cells with the learned potential PET-MAD, 64 runs (164 atoms): 2,078 to 4,706 s each on 4 vCPUs (AMD EPYC, Intel Xeon).", "r²SCAN relaxation in our DFT code, 128 runs (164 atoms): 149 to 1,070 s each on 16 vCPUs (AMD EPYC, Intel Xeon).", "HSE06 single point in our DFT code, 4 runs (164 atoms): 526 to 915 s each on 16 vCPUs (AMD EPYC, Intel Xeon)."]}